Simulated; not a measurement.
{"formula": "Zn2Ga3Al", "space_group": "Cmmm", "property": "electric field gradients and quadrupole couplings", "method": {"name": "r²SCAN", "program": "dft", "known_error": "In our tests on 74 crystals, 83 quadrupole couplings of various elements lay typically 10% from the measured ones, and within 25% four times in five, though small ones can be far off."}, "notes": ["The gradients are for atoms at rest. Vzz is the tensor's principal value of largest size. A coupling is the size of eQVzz/h, for the isotope's tabulated quadrupole moment Q (Stone, IAEA, INDC(NDS)-0833, 2021). A site's number counts its element's sites in the structure's order."], "caution": "Some of these results are doubtful; see the notes after them.", "structure": {"cell": {"a": 5.133, "b": 7.715, "c": 5.118}, "sites": [["Zn", "4i", 0, 0.3355, 0], ["Ga", "2c", 0.5, 0, 0.5], ["Ga", "4j", 0, 0.167, 0.5], ["Al", "2a", 0, 0, 0]], "relaxed_in": "r²SCAN", "starting_structure": "a calculated one from the Alexandria database"}, "values": {"sites": {"Zn": {"Vzz_1e21_V_per_m2": -4.09, "asymmetry": 0.27, "isotope": "67Zn", "quadrupole_coupling_size_MHz": 12.1, "highest_NQR_line_MHz": 3.57}, "Ga1": {"Vzz_1e21_V_per_m2": -4.47, "asymmetry": 0.0, "isotope": "69Ga", "quadrupole_coupling_size_MHz": 18.5, "highest_NQR_line_MHz": 9.25}, "Ga2": {"Vzz_1e21_V_per_m2": -3.46, "asymmetry": 0.83, "isotope": "69Ga", "quadrupole_coupling_size_MHz": 14.3, "highest_NQR_line_MHz": 7.94}, "Al": {"Vzz_1e21_V_per_m2": -2.13, "asymmetry": 0.0, "Vzz_axis": "along b (towards a neighbouring Zn)", "isotope": "27Al", "quadrupole_coupling_size_MHz": 7.56, "highest_NQR_line_MHz": 2.27}}}, "ground_state": {"method": "r²SCAN", "program": "dft", "energy_above_hull_meV_per_atom": 142, "magnetic_order": "none"}, "notes_on_the_results": {"notes": ["By Löwdin's projections, Al's p orbital along the axis of Vzz holds 0.99 electrons, and the two across it 0.76 each on average. These counts move charge from anions to cations, so they compare only between sites with like neighbours, and to about 0.03 electron. In our tests such counts followed large changes of a gradient, but not always those of about 10%.", "At Zn, Ga1 and Ga2, a coarser mesh of k-points may change the gradient by up to a quarter, or by 0.04 × 10²¹ V/m² where it is small.", "Where the asymmetry is near 1, Vzz's sign and axis say little."]}, "run_times": {"this_property": ["r²SCAN single point with electric field gradients, 2 runs (6 atoms): 9 s (1,960 k-points) and 20 s (3,840 k-points) on 16 vCPUs.", "r²SCAN single point (6 atoms, 960 k-points): 19 s on 4 vCPUs (AMD EPYC).", "Together these used 9.0 vCPU-minutes."]}}